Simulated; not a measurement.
{"material": "amorphous Hf₄₉Al₄₀Zn₁₁ oxide", "nominal_atomic_percent": {"Al": 14.87, "Hf": 18.22, "O": 62.83, "Zn": 4.09}, "how_its_cells_were_made": "The learned potential PET-MAD-S 1.6 cooled 6 melts of about 99 atoms (starting temperature 4100 to 4400 K) at 90 to 96 K/ps, with its pressure corrected to DFT's, to 45% of their starting temperature, and then to 300 K in a few ps. VASP, in r²SCAN+rVV10 without spin, then relaxed each glass's atoms and volume at 0 K. Springs kept the hot anions from pairing. So fast a quench leaves more disorder than a real glass has, and the composition may really crystallise or unmix.", "cell": "Number 5 of 6. One cell's values scatter about the glass's.", "atoms_in_the_cell": {"Al": 16, "Hf": 18, "O": 64, "Zn": 4}, "structure": {"method": "A learned potential's quench, last relaxed in r²SCAN+rVV10 by our DFT code.", "cubic_cell_side_angstrom": 10.567, "positions_angstrom": {"Al": [[10.39, 1.95, 0.84], [8.05, 3.99, 0.28], [2.13, 5.88, 4.64], [0.8, 8.03, 2.93], [5.43, 2.71, 3.83], [3.76, 1.34, 6.12], [6.83, 8.27, 9.11], [3.67, 4.35, 2.14], [0.57, 3.73, 3.22], [3.65, 9.2, 1.59], [4.74, 9.53, 4.49], [10.25, 3.67, 8.62], [0.97, 3.03, 6.01], [2.38, 0.8, 0.35], [9.97, 10.09, 4.75], [6.22, 9.07, 1.66]], "Hf": [[4.38, 6.32, 10.56], [1.98, 8.9, 6.08], [8.19, 1.59, 2.72], [8.67, 7.44, 0.75], [3.37, 3.54, 8.87], [4.78, 4.72, 5.58], [6.95, 10.23, 6.72], [5.58, 1.67, 0.76], [1.15, 8.3, 10.45], [7.37, 5.52, 7.8], [4.49, 7.39, 7.37], [6.36, 2.48, 8.09], [8.67, 0.09, 9.92], [9.65, 8.12, 7.78], [9.75, 5.46, 5.55], [8.03, 7.95, 4.48], [1.34, 0.83, 8.18], [1.69, 6.09, 7.76]], "O": [[8.05, 5.57, 1.07], [0.08, 2.38, 7.46], [9.77, 3.53, 5.2], [8.35, 6.04, 4.11], [1.31, 1.29, 1.62], [10.56, 7.31, 1.47], [0.44, 7.24, 6.38], [4.36, 2.78, 5.19], [9.15, 0.64, 1.24], [1.44, 2.63, 4.34], [5.89, 6.23, 6.46], [5.04, 5.62, 1.73], [9.79, 8.91, 10.19], [4.58, 2.76, 2.27], [2.44, 6.79, 0.29], [7.03, 1.25, 9.78], [3.53, 5.74, 8.62], [7.16, 3.86, 6.66], [4.82, 3.81, 7.52], [7.18, 4.11, 9.31], [6.57, 0.28, 1.88], [6.04, 4.38, 4.06], [5.38, 1.0, 6.92], [2.75, 0.03, 6.94], [3.6, 4.36, 0.2], [7.24, 8.95, 0.14], [1.11, 10.2, 4.75], [9.24, 0.95, 4.25], [9.43, 4.93, 7.67], [1.81, 4.13, 1.98], [8.82, 9.36, 5.89], [3.24, 6.09, 6.12], [1.92, 7.62, 4.23], [2.59, 7.98, 7.88], [3.93, 0.32, 1.01], [1.95, 10.02, 9.85], [3.44, 4.99, 3.86], [9.82, 8.63, 3.69], [9.8, 2.94, 2.31], [0.52, 5.43, 3.9], [6.84, 1.81, 4.21], [7.16, 2.93, 1.39], [5.76, 8.94, 7.85], [8.08, 9.45, 8.31], [7.44, 7.97, 2.43], [5.8, 6.76, 9.08], [7.92, 1.35, 7.22], [3.78, 0.43, 4.48], [6.45, 9.29, 4.94], [1.93, 8.99, 1.84], [2.5, 2.44, 7.03], [9.68, 3.43, 10.31], [4.0, 8.56, 5.73], [8.25, 7.05, 9.19], [1.29, 4.43, 9.01], [4.77, 8.31, 0.54], [2.26, 1.98, 9.65], [10.35, 1.09, 9.69], [4.84, 2.32, 9.57], [1.2, 4.79, 6.21], [0.38, 9.68, 7.5], [8.4, 6.95, 6.49], [0.39, 7.05, 9.0], [4.82, 8.97, 2.86]], "Zn": [[6.83, 5.45, 2.69], [8.24, 2.46, 5.62], [2.03, 0.98, 3.54], [1.55, 4.99, 0.33]]}}, "density": {"method": "The volume that VASP's r²SCAN+rVV10 gave after the learned potential's quench.", "known_error": "It was 4% from the measured density (root mean square) in 45 oxide glasses and dense films.", "g_per_cm3": 6.94}, "thermal_conductivity": {"method": "Calculated by the harmonic theory of Allen and Feldman, in r²SCAN+rVV10 without spin, by our plane-wave PAW DFT code. That relaxed the cell's atoms again at its volume, to 0.003 eV/Å, and found its force constants by perturbation theory, at 500 eV and Γ. They were interpolated to 4×4×4 wavevectors, with the long-ranged forces of the Born charges. A mode's diffusivity sums its couplings to the others by the heat flux, and we gave that sum's delta function a Gaussian's standard deviation of 1.3 meV, which is four spacings of the lower half of the modes. The modes have Bose–Einstein statistics, and the structure is frozen at every temperature. Anharmonicity, the long free paths of sound waves, any electrons' heat and a film's interfaces are left out.", "known_error": "It usually reads low, and it failed its check on films. For about 55 bulk oxide glasses at room temperature, it gave a median 0.8 of the measured value, and 0.65 to 1.1 for eight in ten. About a quarter of those were measured as diffusivities, which we multiplied by our own heat capacities. For 19 oxide and nitride films the median was 0.8 too, but that range was 0.5 to 1.6, and it predicted the changes between one laboratory's films no better than assuming none. In–Zn and In–Ga–Zn oxides read 0.45 to 0.75, and no oxide of Hf or Zr could be checked. Other temperatures are nearly unchecked, and the cold values can be much lower still, as Si₃N₄'s was at 100 K.", "at_300_k_w_per_m_k": 0.872, "along_x_y_and_z_at_300_k_w_per_m_k": [0.916, 0.833, 0.867], "by_temperature_w_per_m_k": {"100 K": 0.37, "150 K": 0.544, "200 K": 0.686, "250 K": 0.793, "300 K": 0.872, "400 K": 0.974, "500 K": 1.03, "600 K": 1.07}}, "dielectric_response": {"method": "Perturbation theory in r²SCAN+rVV10 by our DFT code, on a shifted 2×2×2 mesh, with the ions' part from the harmonic modes at Γ. One soft mode can dominate that part in a cell.", "known_error": "These weren't themselves checked against measurements. In 356 oxide cells both constants were a median 2% above those of a method in VASP, whose static constant erred by about 25% against measured oxides. That one was 1.6 to 1.8 times too high for five of nine films with much La or Zr, and only 0.4 to 0.6 of the four highest measured constants, those of Nb₂O₅, SrTa₂O₆, LaLuO₃ and a bismuth borate.", "electronic_dielectric_constant": 3.73, "static_dielectric_constant": 12.8, "mean_born_charges_e": {"Al": 2.92, "Hf": 4.71, "O": -2.2, "Zn": 2.29}}, "run_times": ["r²SCAN+rVV10 relaxation, perturbation theory with a field and Allen–Feldman sums in our DFT code (102 atoms): 644 s on 16 vCPUs (AMD EPYC)."]}